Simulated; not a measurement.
{"formula": "K2PuF7", "space_group": "C2/c", "property": "orbital make-up of the electronic states", "method": {"name": "r²SCAN+U (U = 1 eV on Pu), with Löwdin's projections of the states", "program": "dft", "known_error": "We haven't tested it with a U on an f shell, and without a U another choice of orbitals often changes a share by 10 to 60% of itself, and typically moves a centre by 0.1 eV, or by 0.3 for an early metal's d and 0.7 for a metal's p."}, "notes": ["The DFT code projects the states on free atoms' orbitals, made orthogonal by Löwdin's method, and our own script averages over energy, so counts and shares are approximate.", "A shell's centre is the mean energy of the middle 80% of its filled states, over all its element's atoms, and its marks are the means around their 10% and 90% points. Its count includes its share of the bonds, so a formally empty shell has one too.", "What a shell has below the lowest energy that is counted, as in the 2s bands of N, O and F, is left out, so its count can be short.", "Energies are from the valence-band top, and states are counted down to −12 eV, or −17 for K 3p. A shell may have gaps between its marks, so its centre is a mean and needn't be a level. Weight in a distant band can pull a mark far out, and the centre too.", "The U lowers the filled states of the shell that it acts on and raises the empty ones, so these figures depend on its size.", "In reality the 5f states of Pu are much changed by spin–orbit coupling and by correlation, which are left out, so their figures are only a rough guide.", "The shares of the highest filled and the lowest empty state are means over any states that are degenerate with them. Those within 0.3 eV can differ, since a flatter band nearby can outweigh that state.", "The rest of the states lies in shells that aren't named, such as most elements' outer s, or in no orbital, as between the atoms. Most metals' empty p shells aren't projected on, so their neighbours' counts and shares take in part of that weight.", "The d shell of Pu is wide enough to take in part of the neighbours' states, so its weight in the filled states can be too high.", "The remaining notes are on the crystal's structure and ground state.", "With spin–orbit coupling a gap in r²SCAN+U is usually too narrow, so it needn't be nearer the real one than the gap without.", "r²SCAN+U can choose the wrong magnetic order, or give one to a crystal that really has none."], "caution": "The crystal's structure or ground state is in some doubt; see the notes after the results.", "structure": {"cell": {"a": 13.671, "b": 6.65, "c": 8.045, "beta": 125.49}, "sites": [["K", "8f", 0.1767, 0.0132, 0.246], ["Pu", "4e", 0, 0.5328, 0.25], ["F", "4e", 0, 0.8556, 0.25], ["F", "8f", 0.0778, 0.3684, 0.0691], ["F", "8f", 0.1131, 0.2816, 0.4328], ["F", "8f", 0.1779, 0.383, 0.8589]], "relaxed_in": "r²SCAN+U (U = 1 eV on Pu)", "starting_structure": "a calculated one from the Alexandria database"}, "values": {"filled_shells": {"K 3p": {"electrons_per_atom": 6.0, "centre_eV": -9.48, "lower_mark_eV": -9.6, "upper_mark_eV": -9.4}, "Pu 6d": {"electrons_per_atom": 1.2, "centre_eV": -3.04, "lower_mark_eV": -3.5, "upper_mark_eV": -1.9}, "Pu 5f": {"electrons_per_atom": 4.3, "centre_eV": -1.6, "lower_mark_eV": -2.9, "upper_mark_eV": -0.1}, "F 2p": {"electrons_per_atom": 5.5, "centre_eV": -1.69, "lower_mark_eV": -3.2, "upper_mark_eV": -0.5}}, "shares_within_0.3_eV_of_the_valence_band_top_percent": {"F 2p": 60, "Pu 5f": 37, "the rest": 3}, "shares_within_0.3_eV_of_the_conduction_band_bottom_percent": {"Pu 5f": 77, "F 2p": 19, "Pu 6d": 1, "the rest": 3}, "shares_of_the_highest_filled_state_percent": {"F 2p": 69, "Pu 5f": 29, "the rest": 3}, "shares_of_the_lowest_empty_state_percent": {"Pu 5f": 79, "F 2p": 18, "Pu 6d": 1, "the rest": 3}, "other_spins_edge_below_the_valence_band_top_eV": 0.35, "other_spins_edge_above_the_conduction_band_bottom_eV": 0.97, "top_and_bottom_have_opposite_spins": false}, "ground_state": {"method": "r²SCAN+U", "program": "dft", "energy_above_hull_meV_per_atom": 4, "magnetic_order": "ferromagnetic", "kind_of_order_is_decided_in_this_method": false}, "notes_on_the_results": {"notes": ["The highest energy at which K 3p holds most of the states is −9.35 eV, and the next band begins 5.70 eV above that.", "The remaining notes are on the crystal's structure and ground state.", "The ground state's moments on plutonium are the spins alone, without the orbital moments that spin–orbit coupling brings. The real moments on plutonium, and their order, may be quite different, or they may vanish.", "The magnetic order is undecided, since the lowest states are too close to rank with confidence.", "The gap depends on the order: in r²SCAN+U and on the same k-points, another state, with opposed spins and no net moment, has a gap that is 0.07 eV wider.", "The electrons with a U may settle in several states, and this is the lowest that a search found in this cell."]}, "run_times": {"this_property": ["r²SCAN+U single point with density of states (20 atoms, 5×5×5 k-mesh, 11×11×11 k-mesh for the density of states, spin-polarised): 5.7 min on 16 vCPUs (Intel Xeon)."]}}